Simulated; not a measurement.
{"formula": "Cu2OF2", "space_group": "Ibam", "property": "magnetic ordering temperature, exchange couplings and magnons", "method": {"name": "r²SCAN+U (U = 3 eV on Cu) fit to collinear orders' energies, with a classical Monte Carlo", "program": "The DFT code and UppASD 6.0.2", "known_error": "Our tests had too few crystals with such spins to give its error."}, "notes": ["The couplings are from the energies of collinear orders, with the relaxed crystal held. 13 runs were made, in cells of up to 20 atoms. The k-meshes have 48 to 75 points.", "The magnons are from linear spin-wave theory without anisotropy.", "Without a U, this fit gave KCuF₃ five times its measured temperature, so with spins on Cu its temperatures may be far too high.", "The Curie–Weiss temperature is much rougher than an ordering temperature, and can have the wrong sign where couplings compete.", "A coupling's neighbours are the number of such pairs that an atom of its first site has, on average.", "With the same couplings, quantum spins S would have mean-field and Curie–Weiss temperatures (S + 1)/S times as large as these classical ones.", "With a U the couplings and magnons may still be too strong. Classical spins order too low, which can hide that in the temperature.", "The remaining notes are on the crystal's structure and ground state.", "In our tests on five chlorides and bromides, the gap in r²SCAN with a U was up to 1.5 eV too narrow. We have tested no fluoride, whose gap may be several eV too narrow.", "r²SCAN+U can choose the wrong magnetic order, or give one to a crystal that really has none."], "caution": "The crystal's structure or ground state is in some doubt; see the notes after the results.", "values": {"neel_temperature_K": 73, "mean_field_temperature_K": 148, "curie_weiss_temperature_K": -72, "model_keeps_the_order": true, "magnon_bandwidth_meV": 96, "fastest_magnon_speed_km_per_s": 22, "slowest_magnon_speed_km_per_s": 5.5, "mean_spins_with_what_they_induce_μB": {"Cu": 1.0}, "chief_couplings": [{"pair": "Cu–Cu", "distance_Å": 2.83, "neighbours": 1, "spins": "parallel", "J_meV": 9.6}, {"pair": "Cu–Cu", "distance_Å": 3.15, "neighbours": 2, "spins": "opposed", "J_meV": -4.0}, {"pair": "Cu–Cu", "distance_Å": 3.34, "neighbours": 2, "spins": "opposed", "J_meV": -8.7}, {"pair": "Cu–Cu", "distance_Å": 3.56, "neighbours": 2, "spins": "opposed", "J_meV": -0.21}, {"pair": "Cu–Cu", "distance_Å": 3.62, "neighbours": 2, "spins": "parallel", "J_meV": 0.1}, {"pair": "Cu–Cu", "distance_Å": 3.83, "neighbours": 2, "spins": "opposed", "J_meV": -1.2}]}, "structure": {"cell": {"a": 4.991, "b": 8.763, "c": 5.116}, "sites": [["Cu", "8j", 0.215, 0.1051, 0], ["O", "4a", 0, 0, 0.25], ["F", "8j", 0.0907, 0.3356, 0]], "relaxed_in": "r²SCAN+U (U = 3 eV on Cu)", "starting_structure": "a calculated one from the Open Quantum Materials Database"}, "ground_state": {"method": "r²SCAN+U", "program": "dft", "energy_above_hull_meV_per_atom": 212, "magnetic_order": "antiferromagnetic"}, "notes_on_the_results": {"notes": ["They are fitted to E = −Σ J e·e over pairs of unit vectors, so a positive J favours parallel spins. There are 7 couplings, out to 3.8 Å, which take in those of longer bonds. Of the couplings, 1 is too small to tell from none, and taken as none. The fit misses the energies by 0.14 meV per spin, where those energies span 30 meV per spin.", "All of one atom's couplings add up to: Cu +38.3 meV. In such a sum each counts as positive where it favours this order. In the model, parallel spins lie 28 meV per spin above this order, with the structure held.", "In the model this order is stable against every small turn, so no spiral, canting or other order lies lower.", "The remaining notes are on the crystal's structure and ground state.", "Started from a learned potential's guess instead, DFT relaxes the crystal into another form, with space group Ibam and 11.01 Å³ per atom, which is 195 meV per atom lower.", "The crystal lies 212 meV per atom above another structure of this formula, one from our own calculations in space group C2/c."]}, "run_times": {"this_property": ["r²SCAN+U single point, 13 runs (spin-polarised): from 9 s (10 atoms, 75 k-points) to 26 s (20 atoms, 50 k-points) on 4 vCPUs (AMD EPYC), summing to 3.8 min.", "UppASD, classical Heisenberg Monte Carlo temperature scan with the model's ground state and spin waves (4 spins and 22 couplings per cell, supercells of some thousands of spins): 21 s on 16 vCPUs (AMD EPYC).", "Together these used 21 vCPU-minutes."]}}